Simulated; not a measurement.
{"property": "core-level binding energies and their shifts (XPS)", "surface": "amorphous SiO₂ with 4.1 Si–CH₃ per nm²", "species": "MeCHO (acetaldehyde), after a reaction on the surface. It has become C3H7O (with CH3 from the slab, bonded to the surface's Si). Within the slab 1 Si–C bond opened.", "structure_from": "r²SCAN+rVV10 in our DFT code relaxed it, after a search with a learned potential. That search was for the whole adsorbate and met this product on the way, so other products may lie lower, and the barrier to it wasn't calculated. In that functional it lies at -1.96 eV from the clean slab and the free adsorbate.", "series": ["Core levels of the products of the adsorption of aldehydes and ketones on amorphous SiO₂ with 4.1 Si–CH₃ per nm², changing the groups on the carbonyl", "Core levels of the products of the adsorption of MeCHO on the metals, nitrides and oxides that meet in selective deposition, changing the surface", "Core levels of the products of the adsorption of MeCHO on amorphous SiO₂, changing how the surface is ended"], "slab": "The slab was cut from a glass that the learned potential PET-MAD-S 1.6 quenched from the melt, and that r²SCAN+rVV10 relaxed to zero stress. Its lower part is held, and the cut bonds there are capped with H or OH. That potential chose which silanols to condense, and annealed the top, and r²SCAN+rVV10 then chose among several forms. CH₃ took the place of every silanol's OH, and one Si bears two. Here its cell has 55 O, 29 Si, 28 H and 8 C in all, on 1.45 nm², which makes 0.69 of the added species per nm². This is one patch of 1.5 nm² of one glass, whose sites differ from each other and from other patches'. It has strained small rings, and hollows about 5 Å deep. Its CH₃ are crowded, so taking one off can also release strain.", "definition": "A binding energy is the energy that takes one electron out of that atom's core shell, with the other electrons relaxed and the nuclei held, as in the main line of an X-ray photoelectron spectrum (XPS). It counts from the clean face's vacuum level, with the substrate's own lines held where they are on the clean face, as spectra are aligned in practice. A measured spectrum counts from the sample's Fermi level, and so lies several eV lower, so it's the distances between the lines here, the substrate's included, that compare with one. A shift is this line less the other, so that a positive one is a higher binding energy. Its initial-state part is the change in the depth of the shell's Kohn–Sham level without a hole, and its final-state part is the rest, which is negative where the hole is better screened. Satellites, multiplets and vibrations are left out.", "method": "Plane-wave PAW DFT in VASP 6.6.1, in r²SCAN, HSE06 and PBEsol, all on that one structure, with a cutoff of 450 eV, real-space projectors, Gaussian smearing of 0.05 eV, the Γ point, and the Coulomb kernel cut off across the vacuum. The PAW files are O, Si_GW, H and C. Each energy is the difference of two self-consistent total energies, with and without the hole (ΔSCF). The hole is spherical and has no spin, and the rest of the core is frozen. The runs have no spin. The electron leaves the slab. Our own classical correction turns the thin slab, with a hole in every cell, into a thick solid with one hole. It treats the hole as a charge in a layered dielectric (after Komsa and Pasquarello, Phys. Rev. Lett. 110, 095505, 2013), whose permittivity is the slab's own answer to a field in r²SCAN. With a hole the bands' fillings are held, with few or no empty bands, so VASP's warnings of too few bands and of their order are expected. The energy is minimised until a step gains under 3 meV, or for at most 16 steps (twice, if those still gain over 30), in PBEsol from the ground state's orbitals, and then in each other functional from the last one's. That aims at the state which grows out of the ground state, though where the hole pulls an empty level down, electrons can drift into it. Charges are Bader's, from critic2, and count the hole's own. They're only a rough guide to a shift, since a hole makes its atom's basin swell, and the border between two atoms of one element moves easily. So a species' gain of Bader electrons overstates what the hole draws from the slab, most of all where its atom is bonded to the surface. A bond here is a distance within about 0.4 Å of the sum of two covalent radii.", "scale": "The calculation gives only differences, so each functional is made to match one measured line of each element, which no shift depends on: O 1s at 539.9 eV in H2O gas (as given by Ozaki et al., 2016); C 1s at 290.84 eV in CH4 gas (as given by Wang and Chong, 2025); Si 2p3/2 at 107.1 eV in SiH4 gas (our estimate from the 107.3 eV that Ozaki et al., 2016 give for Si 2p, which we take for the doublet's centre).", "known_errors": "Our lab check was on OH, water and small molecules on oxides, half of them on TiO₂. r²SCAN missed 14 measured shifts between two lines of one element in one sample by 0.30 eV on average, or 11% of their mean size (HSE06 by 0.31 eV and PBEsol by 0.29 eV), and by 1.1 at most, and had the right sign in 14 of the 14 of 0.2 eV or more. It missed 4 distances between lines of unlike elements by 0.34 eV on average, or 0.16% (HSE06 by 0.26 eV and PBEsol by 0.53 eV), and by 0.5 at most. That met our own marks. It had no case like this one, with such a species on this sort of substrate, so these values' errors may be larger. On the molecules by which we chose the PAW files, r²SCAN's shifts differed on average from those of all-electron PySCF, whose whole core relaxes, by 0.03 eV for O (2%; 8 molecules; 0.05 eV in the final-state part alone), 0.05 eV for C (1%; 10 molecules; 0.03 eV in the final-state part alone) and 0.18 eV for Si (7%; 6 molecules; 0.11 eV in the final-state part alone). In tests on a few insulators and semiconductors, a line moved by 0.03 eV on average and 0.16 at most with the holes twice as far apart, at the same coverage (21 holes, in PBEsol); by 0.03 eV on average and 0.10 at most with a thicker slab (9 holes, in PBEsol); by 0.01 eV on average and 0.08 at most with a finer k-mesh (15 holes, in PBEsol); by 0.03 eV on average and 0.13 at most with a cutoff of 600 eV and exact projectors (9 holes, in r²SCAN). Between our thin slabs of one compound, the distance of the substrate's own lines from each other varies by up to about 0.4 eV (0.7 in SrTiO₃). No shift of a surface species from a free molecule was checked against measurements, and such a one also has the error of the face's vacuum level. The lines are for this coverage, and include the field of the species in the other cells. In three PBEsol tests outside metals, a quarter of the coverage moved a line by 0.14 to 0.37 eV, or 14 to 27% of the species' change to the vacuum level. A line also depends on its structure: bonds 0.02 Å shorter moved one molecule's Hf 4f by 0.22 eV.", "substrate": {"about": "Its own lines are of a hole on one atom near the clean slab's middle, which is only 5 Å under its outermost atoms, moved by their initial-state shifts to the mean of that element's atoms there.", "binding_energy_eV": {"Si 2p3/2": {"r²SCAN": 108.09, "HSE06": 108.1, "PBEsol": 107.83}, "O 1s": {"r²SCAN": 537.34, "HSE06": 537.28, "PBEsol": 537.31}}, "standard_deviation_of_those_atoms'_levels_in_r²SCAN_eV": {"Si": 0.22, "O": 0.18}, "electronic_permittivity_in_the_slab's_middle_in_r²SCAN": 2.3, "change_of_the_vacuum_level_from_the_clean_face's_in_r²SCAN_eV": 0.15}, "lines": [{"line": "O 1s", "atom": "O1", "which_is": "O in C2H4O, bonded to C, and to Si of the surface", "atoms_like_it_with_itself": 1, "bond_lengths_ang": {"C": [1.45], "surface Si": [1.62]}, "height_over_the_clean_face's_outermost_heavy_atom_ang": -0.8, "binding_energy_eV": {"r²SCAN": 536.8, "HSE06": 536.77, "PBEsol": 536.87}, "shifts": [{"from": "the substrate's own line", "eV": {"r²SCAN": -0.53, "HSE06": -0.5, "PBEsol": -0.43}, "initial-state_part_in_r²SCAN_eV": -0.47, "final-state_part_in_r²SCAN_eV": -0.06}, {"from": "free MeCHO's O bonded to C", "eV": {"r²SCAN": -1.65, "HSE06": -1.69, "PBEsol": -1.69}, "initial-state_part_in_r²SCAN_eV": -0.32, "final-state_part_in_r²SCAN_eV": -1.33}], "in_r²SCAN": {"bader_charge_without_and_with_the_hole_e": [-1.4, -0.79], "species'_gain_of_bader_electrons_with_the_hole": 0.34, "correction_for_the_hole's_images_already_included_eV": 2.24}}, {"line": "C 1s", "atom": "C2", "which_is": "C in C2H4O, bonded to H, O and C, and to C of the surface", "atoms_like_it_with_itself": 1, "bond_lengths_ang": {"H": [1.09], "O": [1.45], "C": [1.51], "surface C": [1.52]}, "height_over_the_clean_face's_outermost_heavy_atom_ang": -1.0, "binding_energy_eV": {"r²SCAN": 291.25, "HSE06": 291.31, "PBEsol": 291.23}, "shifts": [{"from": "free MeCHO's C bonded to H, O and C", "eV": {"r²SCAN": -2.81, "HSE06": -2.86, "PBEsol": -2.79}, "initial-state_part_in_r²SCAN_eV": -1.19, "final-state_part_in_r²SCAN_eV": -1.62}], "in_r²SCAN": {"bader_charge_without_and_with_the_hole_e": [0.52, -0.56], "species'_gain_of_bader_electrons_with_the_hole": 0.64, "correction_for_the_hole's_images_already_included_eV": 2.26}}, {"line": "C 1s", "atom": "C3", "which_is": "C in C2H4O, bonded to 3 H and C", "atoms_like_it_with_itself": 1, "bond_lengths_ang": {"H": [1.09, 1.09, 1.09], "C": [1.51]}, "height_over_the_clean_face's_outermost_heavy_atom_ang": 0.3, "binding_energy_eV": {"r²SCAN": 289.6, "HSE06": 289.61, "PBEsol": 289.58}, "shifts": [{"from": "free MeCHO's C bonded to 3 H and C", "eV": {"r²SCAN": -1.87, "HSE06": -1.89, "PBEsol": -1.9}, "initial-state_part_in_r²SCAN_eV": -0.93, "final-state_part_in_r²SCAN_eV": -0.94}], "in_r²SCAN": {"bader_charge_without_and_with_the_hole_e": [0.05, -1.09], "species'_gain_of_bader_electrons_with_the_hole": 0.22, "correction_for_the_hole's_images_already_included_eV": 2.38}}, {"line": "Si 2p3/2", "atom": "Si4", "which_is": "surface Si bonded to 2 O and C, and to O of the species", "atoms_like_it_with_itself": 1, "bond_lengths_ang": {"O": [1.63, 1.64], "C": [1.84], "species O": [1.62]}, "height_over_the_clean_face's_outermost_heavy_atom_ang": -1.8, "binding_energy_eV": {"r²SCAN": 107.01, "HSE06": 107.03, "PBEsol": 106.84}, "shifts": [{"from": "the substrate's own line", "eV": {"r²SCAN": -1.08, "HSE06": -1.08, "PBEsol": -1.0}, "initial-state_part_in_r²SCAN_eV": -0.97, "final-state_part_in_r²SCAN_eV": -0.11}], "in_r²SCAN": {"bader_charge_without_and_with_the_hole_e": [3.12, 3.01], "correction_for_the_hole's_images_already_included_eV": 2.19}}, {"line": "C 1s", "atom": "C5", "which_is": "surface C bonded to 3 H, and to C of the species", "atoms_like_it_with_itself": 1, "bond_lengths_ang": {"H": [1.09, 1.09, 1.09], "species C": [1.52]}, "height_over_the_clean_face's_outermost_heavy_atom_ang": -1.6, "binding_energy_eV": {"r²SCAN": 289.32, "HSE06": 289.32, "PBEsol": 289.28}, "in_r²SCAN": {"bader_charge_without_and_with_the_hole_e": [0.08, -1.1], "correction_for_the_hole's_images_already_included_eV": 2.22}}], "agreement_of_the_functionals": {"shifts_whose_sign_they_agree_on": 5, "shifts_whose_sign_they_disagree_on": 0, "their_mean_span": "0.06 eV, or 4% of the shifts' mean size"}, "clean_face's_top_atoms'_binding_energies_in_r²SCAN_eV": ["C bonded to 3 H and Si, 0.7 Å deep: 289.31", "Si bonded to 3 O and C, 1.6 Å deep: 107.43", "O bonded to 2 Si, 1.6 Å deep: 537.11", "Si bonded to 2 O and 2 C, 1.8 Å deep: 106.66", "Si bonded to 4 O, 2.1 Å deep: 108.08"], "structure": {"about": "In Å, with z along the outward normal. The atoms with lines are numbered, and the rest of the species and the slab's nearest atoms follow.", "cell_ang": [[12.048, 0.0, 0.0], [-0.184, 12.041, 0.0], [0.0, 0.0, 22.0]], "atoms": ["O1 0.00 0.00 0.00", "C2 -1.34 0.50 -0.22", "C3 -1.85 1.03 1.10", "Si4 1.24 -0.15 -1.03", "C5 -2.22 -0.58 -0.81", "H -1.92 0.21 1.83", "H -2.85 1.46 0.97", "H -1.19 1.79 1.50", "H -1.28 1.33 -0.93", "H -1.81 -0.96 -1.75", "H -2.33 -1.41 -0.12", "H -3.21 -0.16 -1.02", "O 0.71 0.02 -2.56", "O 2.39 0.97 -0.68", "C 2.11 -1.75 -0.86", "H -0.23 3.07 -0.76", "H -0.07 -2.15 0.70", "O -0.89 1.99 -3.16", "H 1.56 -2.53 -1.36", "H 3.07 -1.71 -1.37", "H 2.28 -2.03 0.18", "Si 3.98 0.67 -0.65", "H 0.07 4.26 0.51", "Si 0.38 1.11 -3.69", "C 0.02 4.12 -0.57", "Si -2.35 2.41 -3.74", "C -0.15 -3.23 0.81", "O 4.39 0.21 -2.21", "O -3.36 3.25 -2.80", "O -5.05 3.59 -0.78", "O -0.29 -3.28 -2.12"]}, "run_times": ["the ground state of a slab in VASP, in PBEsol and then r²SCAN and then HSE06, with its answer to a field (120 atoms): 1,399 s on 16 vCPUs (AMD EPYC).", "a core hole of a slab in VASP, in PBEsol and then r²SCAN and then HSE06, 5 runs (120 atoms): 428 to 764 s each on 16 vCPUs (AMD EPYC, Intel Xeon)."]}